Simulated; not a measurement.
{"formula": "Ba3In2O6", "space_group": "I4/mmm", "property": "point defect", "of": {"defect": "N on O's site", "site": ["O", "8g", 0, 0.5, 0.084]}, "method": {"name": "r²SCAN supercell at one k-point, searched from several starting structures in PBEsol, corrected for its size, and set against HSE06's band edges", "program": "VASP 6.6.1, with our DFT code for the band edges and the permittivity, and pydefect 0.10.1 for the correction", "known_error": "Twenty-four acceptors' levels were 0.26 eV from measured ones on average, and mostly too deep; formation energies were 0.5 eV off for Schottky and Frenkel pairs, nearly all in halides, and a like calculation of neutral oxygen vacancies was 0.8 eV off."}, "notes": ["Charges from +1 to −1 were calculated, in a supercell of 99 atoms whose images lie 12.6 Å apart. There, at one mean-value k-point, away from Γ, VASP relaxed nine defect structures with PBEsol, and then, with r²SCAN, the best at each charge that the defect held. A relaxation stops, often at its first step in the second functional, once it is predicted to gain under 4 meV more in the first or 8 meV in the second, and that gain is counted. One that runs out of steps may have up to 50 meV left. The size correction (after Kumagai and Oba) uses a static permittivity of 17 to 25 by axis. Of two sites it is on the one that is lowest at a charge of −1, by 0.13 eV in PBEsol. Its other charges were started only there, and on another site its levels may differ.", "N₂ and O₂ are taken as no richer than at 1000 K and 1 bar, and all else is at 0 K.", "The remaining notes are on the crystal's structure and ground state.", "The gap of an oxide of Zn, Cd, In or tetravalent Sn in r²SCAN is often half the real one."], "caution": "Some of these results are doubtful; see the notes after them.", "structure": {"cell": {"a": 4.203, "c": 21.653}, "sites": [["Ba", "2a", 0, 0, 0], ["Ba", "4e", 0, 0, 0.1831], ["In", "4e", 0, 0, 0.3977], ["O", "4e", 0, 0, 0.3016], ["O", "8g", 0, 0.5, 0.084]], "relaxed_in": "r²SCAN", "starting_structure": "a measured one from the Crystallography Open Database"}, "values": {"host_band_gap_eV": 2.1, "stable_charges": [1, 0, -1], "transition_levels": [{"charges": "+1/0", "above_valence_band_eV": 0.59, "below_conduction_band_eV": 1.5}, {"charges": "0/-1", "above_valence_band_eV": 1.94, "below_conduction_band_eV": 0.16}], "formation_energy_with_fermi_level_at_valence_band_top_eV": {"+1": 1.95, "0": 2.55, "-1": 4.49}, "formation_energy_with_fermi_level_in_mid_gap_eV": 2.55, "growth_for_these_energies": {"favours_the_defect": "most", "chemical_potentials_from_elements_at_0_K_eV": {"N": -1.03, "O": -3.28}, "in_equilibrium_with": ["N₂ gas at 1000 K and 1 bar", "solid BaO from the Materials Project", "solid BaIn₄ from the Materials Project"]}, "unpaired_electrons": {"+1": 2, "0": 1, "-1": 0}, "capture_of_a_carrier": {"charge_before": -1, "captures": "hole", "zero_phonon_line_eV": 1.94, "relaxation_energy_eV": 0.82, "mean_phonon_energy_meV": 42, "huang_rhys_factor": 19.5, "classical_barrier_to_nonradiative_capture_eV": 0.38, "emission_peak_if_radiative_eV": 1.12, "emission_width_at_300_K_eV": 0.53}}, "ground_state": {"method": "r²SCAN", "program": "our DFT code", "energy_above_hull_meV_per_atom": 0, "magnetic_order": "none"}, "notes_on_the_results": {"notes": ["Aligned by the mean electrostatic potential, HSE06's valence-band top lies 0.57 eV below r²SCAN's, and its conduction-band bottom 0.19 eV above r²SCAN's, whose gap is 1.33 eV with the supercell's settings. Unless it is said below, a deep level stays put while those edges move, so its depth changes by that edge's shift.", "At a charge of −1, it has 2 In at 2.09 Å and 4 Ba at 2.75 to 2.96 Å, where O had 2 In at 2.14 Å and 4 Ba at 2.78 to 3.00 Å. At a charge of 0, with one unpaired electron and 79% of the atoms' spin on one N, it has 2 In at 2.17 Å and 4 Ba at 2.77 to 3.09 Å, where O had 2 In at 2.14 Å and 4 Ba at 2.78 to 3.00 Å. At a charge of +1, with two unpaired electrons and 72% of the atoms' spin on one N, it has 2 In at 2.24 Å and 4 Ba at 2.85 to 3.19 Å, where O had 2 In at 2.14 Å and 4 Ba at 2.78 to 3.00 Å.", "At a charge of −1 the defect can capture a hole from the valence-band top, which frees 1.94 eV. The atoms then move, by 2.8 amu^½ Å in mass-weighted distance, and give 0.82 eV to phonons, so the emission peaks at 1.12 eV. Of that relaxation, 0.31 eV is the correction for the cell's size, mostly for the ions' polarisation beyond it. The motion and its forces are only those within the cell. By the forces that set off that motion, the phonons' mean energy is 42 meV, and so the Huang–Rhys factor is 20. That makes the band 0.44 eV wide at half its height in the cold, and 0.53 eV at 300 K. The two states' parabolas cross 0.38 eV up, which is the classical barrier to capture without light. Any error in HSE06's gap passes into these energies. Stiff modes rule the phonons' mean energy, so the Huang–Rhys factor is a lower bound. The hole is taken from its band's edge, though by this method it first traps itself in this crystal, by 0.18 eV, which would lower the zero-phonon line by as much. In our tests in GaN, this method's emission peaks were 0.15 to 0.9 eV too low.", "Not every starting structure settled in the search for a distortion that traps a hole at a charge of −1, so a lower state at a charge of 0 may have been missed.", "The level (0/−1) lies inside r²SCAN's own conduction band, and would leave the gap if it moved with that edge to HSE06's. Each charge's spin was chosen in PBEsol, at a k-point that splits degenerate levels, so a higher one may be the true one. Only the nearest neighbours are listed, so longer bonds may be left out."]}, "run_times": {"this_property": ["Our DFT code, r²SCAN single point (11 atoms, 64 k-points): 6 s on 4 vCPUs (AMD EPYC).", "Our DFT code, HSE06 single point with band energies (11 atoms, 147 k-points, bands at 2 k-points): 84 s on 16 vCPUs (AMD EPYC).", "Our DFT code, r²SCAN single point with band energies (11 atoms, 147 k-points, bands at 4 k-points): 22 s on 4 vCPUs (Intel Xeon).", "Our DFT code, r²SCAN DFPT Γ-point phonons, permittivity and Born charges with their ground state (11 atoms, 100 k-points, further k-points of its own for the field's response): 35 s on 16 vCPUs (AMD EPYC).", "pydefect, finite-size charge corrections, 16 runs: 2 to 3 s each on 4 vCPUs (AMD EPYC), summing to 38 s.", "Its runs, timed or not, include those on the perfect crystal, and any on an element, but not those behind its hull of competing phases."]}}